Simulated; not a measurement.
{"formula": "CaF2", "space_group": "Pnma", "property": "point defect", "of": {"defect": "interstitial F"}, "method": {"name": "r²SCAN supercell at one k-point, searched from several starting structures in PBEsol, relaxed in VASP, given its energies by single points in our DFT code, corrected for its size, and set against HSE06's band edges", "program": "VASP 6.6.1 for the supercells' structures, with our DFT code for their energies, our DFT code for the band edges and the permittivity, and pydefect 0.10.1 for the correction", "known_error": "This sort of defect wasn't checked systematically, but donors' levels deeper than 0.1 eV were 0.4 eV from measured ones on average, and anion vacancies' 0.6 eV; formation energies were 0.5 eV off for Schottky and Frenkel pairs, nearly all in halides, and a like calculation of neutral oxygen vacancies was 0.8 eV off. All those tests but the oxygen vacancies' had VASP's energies for the supercells, and not our DFT code's. The cells weren't relaxed again in our DFT code, which would usually change the energies only slightly. A capture's relaxation and emission peak are more sensitive to that."}, "notes": ["Charges from +1 to −1 were calculated, in a supercell of 72 atoms whose images lie 9.8 Å apart. There, at one mean-value k-point, away from Γ, VASP relaxed 13 defect structures with PBEsol, and then, with r²SCAN, the best at each charge that the defect held. A relaxation stops, often at its first step in the second functional, once it is predicted to gain under 4 meV more in the first or 8 meV in the second, and that gain is counted. One that runs out of steps may have up to 50 meV left. The size correction (after Kumagai and Oba) uses a static permittivity of 10.0 to 11.6 by axis.", "The remaining notes are on the crystal's structure and ground state.", "A real form can lie above another if it is made at high pressure or temperature. DFT can also misrank two forms, as r²SCAN puts rutile above anatase, and hcp Co above bcc.", "The gap of a halide in r²SCAN is typically 25 to 35% too narrow, by our tests."], "caution": "Some of these results are doubtful; see the notes after them.", "structure": {"cell": {"a": 5.927, "b": 3.563, "c": 6.972}, "sites": [["Ca", "4c", 0.2492, 0.25, 0.111], ["F", "4c", 0.3573, 0.25, 0.426], ["F", "4c", 0.479, 0.25, 0.8355]], "relaxed_in": "r²SCAN", "starting_structure": "a calculated one from the Materials Project"}, "values": {"host_band_gap_eV": 10.02, "stable_charges": [1, 0, -1], "transition_levels": [{"charges": "+1/0", "above_valence_band_eV": 1.41, "below_conduction_band_eV": 8.61}, {"charges": "0/-1", "above_valence_band_eV": 2.61, "below_conduction_band_eV": 7.41}], "formation_energy_with_fermi_level_at_valence_band_top_eV": {"+1": 0.98, "0": 2.39, "-1": 5.01}, "formation_energy_with_fermi_level_in_mid_gap_eV": 0.0, "growth_for_these_energies": {"favours_the_defect": "most", "chemical_potentials_from_elements_at_0_K_eV": {"F": -1.09}, "in_equilibrium_with": ["F₂ gas at 1000 K and 1 bar"]}, "opposite_growth": {"chemical_potentials_from_elements_at_0_K_eV": {"F": -6.32}, "in_equilibrium_with": ["elemental Ca"], "adds_to_formation_energy_eV": 5.23}, "unpaired_electrons": {"+1": 0, "0": 1, "-1": 0}, "capture_of_a_carrier": {"charge_before": 0, "captures": "electron", "zero_phonon_line_eV": 7.4, "relaxation_energy_eV": 2.8, "mean_phonon_energy_meV": 64, "huang_rhys_factor": 43.5, "classical_barrier_to_nonradiative_capture_eV": 1.89, "emission_peak_if_radiative_eV": 4.6, "emission_width_at_300_K_eV": 1.09}}, "ground_state": {"method": "r²SCAN", "program": "our DFT code", "energy_above_hull_meV_per_atom": 35, "magnetic_order": "none"}, "notes_on_the_results": {"notes": ["Aligned by the mean electrostatic potential, HSE06's valence-band top lies 1.04 eV below r²SCAN's, and its conduction-band bottom 0.25 eV above r²SCAN's, whose gap is 8.73 eV with the supercell's settings. Unless it is said below, a deep level stays put while those edges move, so its depth changes by that edge's shift.", "The formation energies and levels are from single points in our DFT code with r²SCAN, at the same k-point, on the structures that VASP relaxed: the perfect cell's and the defect's at charges of +1, 0 and −1. The elements' energies are our DFT code's too, as the chemical potentials are. The structures, the spins, the orbitals that decide which states count and the relaxation that follows a capture are VASP's. So are r²SCAN's own gap and band edges above, and the energy by which the perfect crystal traps a carrier, which therefore compares only roughly with the energies here.", "At a charge of −1, it has 4 Ca at 2.11 to 2.34 Å and 4 F at 2.20 to 2.37 Å. At a charge of 0, with one unpaired electron and 88% of the atoms' spin on two F, it has 1 F at 1.83 Å, and one F atom has moved 0.9 Å away from it. At a charge of +1, it has 2 F at 1.66 to 1.92 Å, and one F atom has moved 0.8 Å away from it.", "From its element at 0 K, whatever else that would form, it costs 1.09 eV less.", "At a charge of 0 the defect can capture an electron from the conduction-band bottom, which frees 7.40 eV. The atoms then move, by 5.7 amu^½ Å in mass-weighted distance, and give 2.80 eV to phonons, so the emission peaks at 4.60 eV. Of that relaxation, 0.68 eV is the correction for the cell's size, mostly for the ions' polarisation beyond it. The motion and its forces are only those within the cell. By the forces that set off that motion, the phonons' mean energy is 64 meV, and so the Huang–Rhys factor is 44. That makes the band 1.00 eV wide at half its height in the cold, and 1.09 eV at 300 K. The two states' parabolas cross 1.9 eV up, which is the classical barrier to capture without light. Any error in HSE06's gap passes into these energies. Stiff modes rule the phonons' mean energy, so the Huang–Rhys factor is a lower bound. The electron is taken from its band's edge, though by this method it first traps itself in this crystal, by 0.62 eV, which would lower the zero-phonon line by as much. In our tests in GaN, this method's emission peaks were 0.15 to 0.9 eV too low.", "F₂ is taken as no richer than at 1000 K and 1 bar, and all else is at 0 K. With the Fermi level less than 5.01 eV below the conduction-band bottom its energy is below zero, so it would form until it had pushed the Fermi level back.", "By this method, the last hole at a charge of +1 is bound hardly more deeply, if at all, than one that traps itself in the perfect crystal, which gains 1.85 eV with its self-interaction avoided. So it may belong or pass to the host, and that charge may not be stable. Each charge's spin was chosen at a k-point that splits degenerate levels, and in PBEsol unless another came close there, so a higher one may be the true one. Only its likeliest places were calculated, so a lower one may have been missed. Only the nearest neighbours are listed, so longer bonds may be left out. HSE06 often makes so wide a gap too narrow, by a few tenths of an eV or, in the widest, by over 2 eV, so levels may lie further from one edge or both than is given, and one just inside the true gap may be missed. The edges' error also passes into the formation energies of charged states, and of those with a shallow or localised carrier.", "The remaining notes are on the crystal's structure and ground state.", "The crystal lies 35 meV per atom above another structure of this formula, a measured one (COD 2300449) in space group Fm-3m."]}, "run_times": {"this_property": ["Our DFT code, r²SCAN single point, 5 runs: from 6 s (12 atoms, 60 k-points) to 37 s (73 atoms, 1 k-point, spin-polarised) on 4 vCPUs, summing to 1.7 min.", "Our DFT code, HSE06 single point (12 atoms, 32 k-points): 14 s on 16 vCPUs (AMD EPYC).", "Our DFT code, r²SCAN single point with band energies (12 atoms, 160 k-points, bands at 4 k-points): 9 s on 4 vCPUs (AMD EPYC).", "Our DFT code, r²SCAN DFPT Γ-point phonons, permittivity and Born charges with their ground state (12 atoms, 60 k-points, further k-points of its own for the field's response): 15 s on 16 vCPUs (AMD EPYC).", "pydefect, finite-size charge corrections, 15 runs: 2 to 4 s each on 4 vCPUs (AMD EPYC), summing to 34 s.", "Its runs, timed or not, include those on the perfect crystal, and any on an element, but not those behind its hull of competing phases."]}}